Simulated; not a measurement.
{"material": "amorphous As₃₉S₆₁", "nominal_atomic_percent": {"As": 39.0, "S": 61.0}, "how_its_cells_were_made": "A learned potential (a NEP) cooled 6 melts of about 100 atoms (starting temperature 1200 K) at 0.7 K/ps, under 0.3 GPa, and another, PET-MAD, annealed them. VASP, in r²SCAN+rVV10 without spin, then relaxed each glass's atoms and volume at 0 K. The melts were cooled under a load, which was chosen to bring six trial glasses near their measured densities. So fast a quench leaves more disorder than a real glass has, and the composition may really crystallise or unmix.", "cell": "Number 3 of 6. One cell's values scatter about the glass's.", "atoms_in_the_cell": {"As": 38, "S": 60}, "structure": {"method": "A learned potential's quench, last relaxed in r²SCAN+rVV10 by our DFT code.", "cubic_cell_side_angstrom": 13.68, "positions_angstrom": {"As": [[9.94, 10.87, 6.88], [2.15, 2.4, 3.9], [8.04, 10.4, 13.49], [10.93, 0.29, 7.13], [3.13, 4.36, 0.98], [4.95, 8.49, 8.83], [12.72, 11.73, 0.14], [13.36, 4.42, 3.87], [9.89, 11.77, 2.06], [1.73, 0.78, 7.84], [7.74, 8.64, 6.3], [9.76, 6.53, 11.63], [6.27, 6.11, 3.08], [7.31, 2.01, 10.27], [11.82, 8.37, 6.95], [6.36, 6.29, 10.57], [12.02, 8.39, 10.11], [3.32, 11.91, 12.22], [6.61, 3.68, 13.21], [7.21, 1.2, 5.74], [0.21, 12.62, 10.98], [0.52, 8.69, 12.79], [10.27, 2.56, 4.34], [4.8, 2.13, 7.98], [4.83, 12.79, 4.56], [0.36, 5.98, 0.72], [6.65, 12.77, 11.74], [11.9, 2.42, 13.17], [9.51, 7.58, 3.56], [0.39, 11.43, 3.16], [13.03, 8.43, 3.75], [4.68, 11.75, 1.35], [11.23, 3.63, 10.27], [4.48, 1.02, 0.03], [10.64, 5.19, 1.08], [1.89, 3.08, 9.8], [1.65, 11.19, 6.54], [3.76, 6.4, 4.98]], "S": [[3.02, 10.54, 0.37], [9.59, 5.34, 3.1], [9.13, 4.58, 10.64], [0.45, 12.62, 7.87], [12.14, 11.29, 11.64], [5.02, 5.23, 0.06], [13.6, 7.54, 5.82], [10.45, 0.37, 4.86], [10.03, 3.04, 0.7], [12.37, 4.41, 12.1], [11.09, 3.4, 6.34], [0.41, 2.78, 2.45], [7.84, 12.21, 1.2], [9.24, 6.96, 5.73], [12.31, 10.63, 4.32], [0.88, 6.19, 2.96], [3.59, 0.03, 1.89], [8.79, 9.45, 8.19], [6.23, 2.07, 1.04], [5.25, 10.99, 11.43], [8.99, 6.35, 0.07], [8.01, 7.84, 11.1], [4.25, 7.16, 2.89], [3.56, 12.04, 7.57], [9.18, 12.78, 7.88], [5.26, 11.6, 6.52], [3.9, 3.54, 2.95], [11.24, 13.27, 0.88], [1.29, 9.34, 3.05], [2.98, 7.97, 7.81], [1.66, 12.53, 4.7], [12.57, 7.69, 0.39], [3.65, 8.5, 5.93], [0.29, 7.52, 10.85], [7.37, 8.14, 3.05], [6.82, 3.1, 8.36], [1.92, 11.01, 10.74], [3.37, 3.86, 8.16], [2.06, 7.23, 13.62], [8.53, 10.44, 5.12], [1.21, 3.86, 5.4], [10.93, 1.6, 11.27], [9.98, 2.29, 7.64], [2.6, 0.93, 10.01], [8.05, 2.94, 4.53], [6.92, 13.45, 4.0], [2.78, 2.51, 13.42], [8.53, 11.51, 11.55], [5.5, 2.8, 11.4], [5.91, 5.74, 5.29], [10.13, 9.96, 0.68], [12.7, 9.85, 8.5], [11.69, 6.75, 8.53], [4.78, 10.82, 3.37], [0.16, 2.31, 8.53], [4.51, 7.57, 10.88], [5.07, 2.08, 5.72], [6.27, 6.67, 8.32], [0.55, 13.31, 13.13], [6.46, 13.64, 9.67]]}}, "density": {"method": "The volume that VASP's r²SCAN+rVV10 gave after the learned potential's quench.", "known_error": "It was about 4% under the measured density in 32 chalcogenide glasses and films.", "g_per_cm3": 3.09}, "thermal_conductivity": {"method": "Calculated by the harmonic theory of Allen and Feldman, in r²SCAN+rVV10 without spin, by our plane-wave PAW DFT code. That relaxed the cell's atoms again at its volume, to 0.003 eV/Å, and found its force constants by perturbation theory, at 300 eV and Γ. They were interpolated to 4×4×4 wavevectors, with the long-ranged forces of the Born charges. A mode's diffusivity sums its couplings to the others by the heat flux, and we gave that sum's delta function a Gaussian's standard deviation of 0.57 meV, which is four spacings of the lower half of the modes. The modes have Bose–Einstein statistics, and the structure is frozen at every temperature. Anharmonicity, the long free paths of sound waves, any electrons' heat and a film's interfaces are left out.", "known_error": "It usually reads low, and it failed its check on changes. For about 35 chalcogenide glasses and films at room temperature, it gave a median of about 0.75 of the measured value, and 0.6 to 1.15 for eight in ten. Most bulk selenides read about 0.7, as did Ge₂Sb₂Te₅, the best-measured film, while one laboratory's films and two Te-rich glasses mostly read high. It followed the changes among bulk Ge–Ga–Se glasses, but among like tellurides it did worse than assuming none. Other temperatures are unchecked, and many such glasses soften or crystallise below 600 K.", "at_300_k_w_per_m_k": 0.177, "along_x_y_and_z_at_300_k_w_per_m_k": [0.164, 0.149, 0.219], "by_temperature_w_per_m_k": {"100 K": 0.139, "150 K": 0.157, "200 K": 0.167, "250 K": 0.173, "300 K": 0.177, "400 K": 0.181, "500 K": 0.183, "600 K": 0.184}}, "dielectric_response": {"method": "Perturbation theory in r²SCAN+rVV10 by our DFT code, on one shifted k-point, with the ions' part from the harmonic modes at Γ. One soft mode can dominate that part in a cell.", "known_error": "These weren't checked against measurements, and defect levels in a quenched cell's gap can inflate them. In 99 chalcogenide cells the electronic constant was a median 6% above that of a method in VASP, and the static one 9%.", "electronic_dielectric_constant": 6.12, "static_dielectric_constant": 8.84, "mean_born_charges_e": {"As": 1.99, "S": -1.26}}, "run_times": ["r²SCAN+rVV10 relaxation, perturbation theory with a field and Allen–Feldman sums in our DFT code (98 atoms): 544 s on 16 vCPUs (AMD EPYC)."]}